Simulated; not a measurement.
{"formula": "Tl2PuCl6", "space_group": "C2/m", "property": "magnetic ground state among collinear orders", "method": {"name": "r²SCAN+rVV10", "program": "dft", "known_error": "On compounds of Ce, Yb and the actinides in our tests, it told rightly whether a magnet has a net moment or is an antiferromagnet in 29 of 41, and gave moments to 30 of 43 that have no magnetic order."}, "notes": ["The moments are spins alone, and a site's is that within a sphere whose radius is about 0.4 of its atom's shortest bond.", "The values with spin–orbit coupling rest on a further run, with no atom moved and the spins started along c. All the others leave it out. A small change in an actinide's spin doesn't show that the coupling matters little.", "A partly filled 5f shell has several states in r²SCAN, and a calculation can end in one that is up to 0.1 eV per atom above the lowest, with another gap and another ranking of the magnetic orders.", "The moments on plutonium are the spins alone, without the orbital moment, which opposes the spin and is usually as large or larger. The real moments on plutonium, and their order, may be quite different, or they may vanish.", "r²SCAN puts the filled 5f levels of plutonium too high and the empty ones too low, so the real gap may be much wider than r²SCAN's, as it was by 1.5 to 2 eV in our tests of three dioxides."], "caution": "Some of these results are doubtful; see the notes after them.", "structure": {"cell": {"a": 12.259, "b": 7.047, "c": 7.402, "beta": 125.07}, "sites": [["Tl", "4i", 0.2353, 0, 0.7256], ["Pu", "2a", 0, 0, 0], ["Cl", "4i", 0.2539, 0, 0.1835], ["Cl", "8j", 0.0404, 0.2514, 0.2889]], "relaxed_in": "r²SCAN+rVV10", "starting_structure": "a calculated one, made by putting other elements into a structure from the Materials Project or the Crystallography Open Database and relaxing it with the learned potential PET-OMat"}, "values": {"magnetic_order": "ferromagnetic", "kind_of_order_is_decided_in_this_method": false, "net_moment_μB_per_formula_unit": 4.0, "magnetisation_T": 0.18, "site_moments_μB": {"Pu": 3.85}, "with_spin_orbit": {"sizes_of_spin_moments_μB": {"Pu": 3.66}, "net_spin_moment_μB_per_formula_unit": 3.85}, "without_it_on_the_same_k_points": {"sizes_of_spin_moments_μB": {"Pu": 3.85}, "net_spin_moment_μB_per_formula_unit": 4.0}, "list_of_orders": [{"order": "parallel spins", "energy_meV_per_magnetic_atom": 0}, {"order": "spins opposed in all of the Pu–Pu pairs at 7.05 Å, half at 7.07 Å, half at 7.25 Å and none at 7.40 Å", "energy_meV_per_magnetic_atom": 0.2}, {"order": "spins opposed in all of the Pu–Pu pairs at 7.05 Å, half at 7.07 Å, half at 7.25 Å and all at 7.40 Å", "energy_meV_per_magnetic_atom": 0.3}, {"order": "spins opposed in none of the Pu–Pu pairs at 7.05 Å, all at 7.07 Å, none at 7.25 Å and all at 7.40 Å", "energy_meV_per_magnetic_atom": 0.3}]}, "ground_state": {"method": "r²SCAN+rVV10", "program": "dft", "energy_above_hull_meV_per_atom": 0}, "notes_on_the_results": {"notes": ["By their coarse meshes of k-points, the list's energies can be several meV off.", "The magnetic order is undecided, since the lowest states are too close to rank with confidence. One of them has opposed spins and no net moment, and the values are for another. The spins lie 7.0 Å or more apart and hardly couple, so they would be paramagnetic at all but the lowest temperatures.", "This is the lowest state found from ten collinear starts. The list's distances and energies, per Pu, are from rougher runs with fewer k-points, on the structure relaxed from parallel spins. With the full k-points, and relaxed only where that promised a gain, the best other state lies within 0.1 meV per Pu of it. The gap depends on the order: in r²SCAN+rVV10 and on the same k-points, another state, with opposed spins and no net moment, has a gap that is 0.07 eV wider. The list leaves out further states, from +0.5 up."]}}